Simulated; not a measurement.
{"material": "PdSb₂ on GaAs(001)", "family": "metallic compounds on III–V and II–VI semiconductors", "design": {"semiconductor": "GaAs", "face": "(001)", "contact": "PdSb2"}, "name": "PdSb₂ on GaAs(001)", "semiconductor": "GaAs", "semiconductor_face": "(001)", "contact": "PdSb2", "contact_structure": "relaxed from COD 9012347", "contact_space_group": "Pa-3", "spin": "none, so any magnetic order is left out", "terminating_element": null, "segregated_element": null, "method": "Periodic cells of alternating semiconductor and contact, each with two interfaces and its own orientation of the contact, which takes the strain. The learned potential PET-MAD chose each cell's endings and arrangement. Our DFT code then relaxed all but the semiconductor's middle in r²SCAN (PAW, 480 eV). A barrier joins r²SCAN's Fermi level to the bulk's HSE06 band edges through the electrostatic potential in that middle, with spin–orbit coupling in the valence edge. It and the interface energy are means of the cell's two interfaces. The interface energy is against the bulk semiconductor and the strained contact, whose strain energy is the learned potential's, at the chemical potentials given, which are in the middle of any range that is left free, and against the pure element for any added atoms. That with no reservoir has each cell at the potentials that favour it least, of those that the two crystals allow. A relaxation has settled once its forces are under 0.12 eV/Å and the next step promises under 0.03 eV, or once they are under 0.35 eV/Å and two steps have gained under 0.03 eV.", "check_against_measurements": {"summary": "This method failed its comparison with measurements on such contacts. Against 47 published barriers of cleanly laid contacts on III–V crystals, nearly all pure metals and two on an antimony-covered face, it was 0.30 eV off (root mean square), and 0.19 eV too low on average. The difference between two contacts on one crystal was 0.22 eV off, which is worse than the 0.17 eV of predicting none, though the difference between two semiconductors under one metal did beat that. These compounds, the ordered alloys and interface energies are unchecked. So these values are this method's, and aren't known to be a real contact's.", "properties": {}}, "notes": ["with one cell, the barrier is that of the arrangement found, and another search could give a different one", "arsenic's chemical potential is against its layers as r²SCAN relaxed them, which lie much further apart than in grey arsenic", "every interface is clean and at 0 K; the search lets the outer 3 to 4 Å of each crystal mix, which for a reactive metal can take up most or all of the contact, as that may be only 11 Å thick", "the search is short and can miss the lowest arrangement, and the barriers have no image lowering or band bending", "the k-mesh is shifted to leave out the zone's centre, so states at a band's very edge aren't sampled; a negative barrier means that the Fermi level lies in the band, and its size is rough", "VASP supplied the band edges' small steps from the k-mesh to the true extrema, and the spin–orbit shift"], "electron_barrier_eV": 0.89, "hole_barrier_eV": 0.34, "hse06_band_gap_eV": 1.23, "interface_energy_J_per_m2": 0.94, "interface_energy_with_no_reservoir_J_per_m2": 1.19, "values_are": "means over the cells", "cells_without_a_result": 0, "barrier_standard_error_eV": 0.14, "barrier_standard_error_is": "from the 0.14 eV by which such a contact's cells usually scatter", "chemical_potentials_against_the_elements_eV": {"Ga": -0.45, "As": -0.45, "Pd": -0.52, "Sb": -0.26}, "cells": [{"contact_face": "(100)", "contact_strains_percent": [-2.8, -2.8], "area_angstrom2": 80.4, "formula": "As39Ga40Pd20Sb32", "electron_barrier_eV": 0.89, "hole_barrier_eV": 0.34, "interface_energy_J_per_m2": 0.94, "rough_electron_barriers_at_the_semiconductors_upper_and_lower_faces_from_the_field_in_its_middle_eV": [0.8, 0.98], "k_mesh": [4, 4, 1], "largest_force_eV_per_angstrom": 0.093, "relaxation_settled": true, "thickest_mixed_layer_angstrom": 0.0, "contact_atoms": 52, "contact_atoms_over_3.6_angstrom_from_the_semiconductors": 37, "structure_from_the_learned_potential": {"lattice_angstrom": [[4.01, 8.019, 0.0], [-8.019, 4.01, 0.0], [1.5, 3.146, 37.116]], "species": ["Sb", "Sb", "Sb", "Sb", "Pd", "Sb", "Sb", "Sb", "Pd", "Sb", "Pd", "Pd", "Ga", "Ga", "Ga", "Ga", "Ga", "As", "As", "As", "As", "As", "Ga", "Ga", "Ga", "Ga", "Ga", "As", "As", "As", "As", "As", "Ga", "Ga", "Ga", "Ga", "Ga", "As", "As", "As", "As", "As", "Ga", "Ga", "Ga", "Ga", "Ga", "As", "As", "As", "As", "As", "Ga", "Ga", "Ga", "Ga", "Ga", "As", "As", "As", "As", "As", "Ga", "Ga", "Ga", "Ga", "Ga", "As", "As", "As", "As", "As", "Ga", "Ga", "Ga", "Ga", "Ga", "As", "As", "As", "As", "As", "Ga", "Ga", "Ga", "Ga", "Ga", "As", "As", "As", "As", "Pd", "Pd", "Pd", "Pd", "Sb", "Sb", "Sb", "Sb", "Sb", "Sb", "Sb", "Sb", "Pd", "Pd", "Pd", "Pd", "Sb", "Sb", "Sb", "Sb", "Sb", "Sb", "Sb", "Sb", "Pd", "Pd", "Pd", "Pd", "Sb", "Sb", "Sb", "Sb", "Sb", "Sb", "Sb", "Sb", "Pd", "Pd", "Pd", "Pd"], "cartesian_positions_angstrom": [[3.219, 7.061, -13.805], [0.806, 9.519, -13.807], [-2.633, 5.034, -13.762], [-5.602, 7.45, -13.563], [-0.217, 3.934, -12.912], [-2.84, 8.417, -12.148], [-5.12, 3.65, -12.105], [0.134, 6.293, -11.598], [-4.079, 6.104, -11.628], [-0.128, 1.648, -11.532], [-3.677, 10.851, -11.456], [-0.281, 9.169, -11.435], [2.35, 6.119, -10.077], [-2.123, 5.996, -10.051], [-2.348, 1.894, -10.028], [-5.923, 6.037, -9.965], [-2.014, 10.019, -9.686], [-2.061, 3.958, -8.642], [-5.957, 8.091, -8.625], [2.001, 8.001, -8.493], [-2.01, 7.93, -8.44], [-5.99, 4.077, -8.415], [-0.003, 4.012, -7.222], [-4.042, 8.016, -7.076], [-3.954, 4.007, -7.067], [0.02, 7.973, -7.057], [3.987, 8.056, -7.056], [-4.002, 1.988, -5.666], [-4.007, 6.013, -5.654], [-4.015, 10.032, -5.667], [0.003, 2.052, -5.688], [-0.006, 5.963, -5.681], [2.005, 6.015, -4.253], [-2.005, 2.005, -4.253], [-2.005, 6.015, -4.253], [-2.005, 10.024, -4.253], [-6.015, 6.015, -4.253], [2.005, 8.019, -2.835], [-2.005, 4.01, -2.835], [-2.005, 8.019, -2.835], [-6.015, 4.01, -2.835], [2.005, 4.01, -2.835], [-4.01, 8.019, -1.418], [4.01, 8.019, -1.418], [0.0, 4.01, -1.418], [0.0, 8.019, -1.418], [-4.01, 4.01, -1.418], [-4.01, 10.024, 0.0], [0.0, 2.005, 0.0], [0.0, 6.015, 0.0], [-4.01, 2.005, 0.0], [-4.01, 6.015, 0.0], [-2.005, 6.015, 1.418], [-2.005, 10.024, 1.418], [-6.015, 6.015, 1.418], [2.005, 6.015, 1.418], [-2.005, 2.005, 1.418], [-2.005, 8.019, 2.835], [-6.015, 4.01, 2.835], [2.005, 4.01, 2.835], [2.005, 8.019, 2.835], [-2.005, 4.01, 2.835], [0.0, 4.01, 4.253], [0.0, 8.019, 4.253], [-4.01, 4.01, 4.253], [-4.01, 8.019, 4.253], [0.0, 0.0, 4.253], [-0.037, 6.02, 5.663], [-3.992, 2.004, 5.69], [-4.025, 6.005, 5.667], [-3.992, 10.029, 5.66], [-0.001, 2.002, 5.684], [1.99, 6.003, 7.026], [-6.02, 5.97, 7.102], [-2.043, 6.058, 7.105], [-1.99, 10.018, 7.105], [-1.984, 2.01, 7.134], [-5.86, 8.018, 8.423], [1.976, 7.956, 8.509], [-1.983, 4.074, 8.528], [-6.081, 3.962, 8.557], [-2.068, 8.053, 8.59], [0.165, 4.181, 9.743], [-0.024, 8.142, 9.905], [-4.04, 4.107, 9.901], [-4.104, 11.652, 10.015], [-4.029, 8.298, 10.135], [-0.089, 2.0, 10.888], [-4.232, 6.102, 11.342], [-3.863, 2.105, 11.441], [1.068, 5.799, 11.471], [-4.404, 10.042, 11.915], [-0.405, 7.572, 12.376], [-1.8, 2.822, 12.574], [-6.316, 5.648, 12.558], [-1.96, 9.688, 13.05], [-2.267, 5.827, 13.112], [-0.514, 0.383, 13.26], [0.495, 3.891, 13.29], [-4.699, 8.693, 14.597], [0.709, 7.21, 14.836], [-5.306, 5.144, 14.865], [-2.791, 2.666, 14.976], [0.793, 4.717, 15.771], [-5.327, 2.637, 15.659], [-3.266, 6.643, 15.618], [-1.284, 0.672, 15.838], [-3.826, 10.62, 16.528], [-1.744, 4.692, 16.639], [-1.288, 8.166, 16.569], [0.768, 2.184, 16.649], [1.227, 5.675, 18.223], [-4.821, 3.65, 18.157], [-4.267, 7.19, 18.1], [-2.245, 1.172, 18.258], [-6.27, 5.694, 19.096], [-0.285, 7.7, 19.032], [-4.276, 9.687, 19.054], [-2.288, 3.681, 19.09], [-1.778, 9.695, 19.954], [0.247, 3.698, 20.032], [-0.264, 0.163, 20.024], [-2.299, 6.197, 19.891], [-4.687, 8.663, 21.54], [-2.838, 2.699, 21.561], [0.785, 7.18, 21.462], [-5.282, 5.205, 21.569], [0.821, 4.717, 22.476], [-5.379, 2.68, 22.401], [-3.161, 6.651, 22.359], [-1.292, 0.71, 22.435]]}, "structure_relaxed_in_r2scan": {"lattice_angstrom": [[4.01, 8.019, 0.0], [-8.019, 4.01, 0.0], [1.481, 3.224, 37.082]], "species": ["Sb", "Sb", "Sb", "Sb", "Pd", "Sb", "Sb", "Sb", "Pd", "Sb", "Pd", "Pd", "Ga", "Ga", "Ga", "Ga", "Ga", "As", "As", "As", "As", "As", "Ga", "Ga", "Ga", "Ga", "Ga", "As", "As", "As", "As", "As", "Ga", "Ga", "Ga", "Ga", "Ga", "As", "As", "As", "As", "As", "Ga", "Ga", "Ga", "Ga", "Ga", "As", "As", "As", "As", "As", "Ga", "Ga", "Ga", "Ga", "Ga", "As", "As", "As", "As", "As", "Ga", "Ga", "Ga", "Ga", "Ga", "As", "As", "As", "As", "As", "Ga", "Ga", "Ga", "Ga", "Ga", "As", "As", "As", "As", "As", "Ga", "Ga", "Ga", "Ga", "Ga", "As", "As", "As", "As", "Pd", "Pd", "Pd", "Pd", "Sb", "Sb", "Sb", "Sb", "Sb", "Sb", "Sb", "Sb", "Pd", "Pd", "Pd", "Pd", "Sb", "Sb", "Sb", "Sb", "Sb", "Sb", "Sb", "Sb", "Pd", "Pd", "Pd", "Pd", "Sb", "Sb", "Sb", "Sb", "Sb", "Sb", "Sb", "Sb", "Pd", "Pd", "Pd", "Pd"], "cartesian_positions_angstrom": [[3.241, 6.972, -13.87], [0.8, 9.49, -13.826], [-2.656, 4.983, -13.754], [-5.557, 7.475, -13.62], [-0.189, 3.932, -12.886], [-2.905, 8.371, -12.148], [-5.127, 3.634, -12.109], [0.13, 6.283, -11.573], [-4.078, 6.053, -11.625], [-0.092, 1.608, -11.533], [-3.701, 10.801, -11.493], [-0.317, 9.174, -11.431], [2.373, 6.114, -10.03], [-2.092, 6.02, -10.034], [-2.341, 1.913, -10.038], [-5.94, 6.041, -9.946], [-2.119, 10.059, -9.68], [-2.061, 3.967, -8.627], [-5.961, 8.093, -8.594], [1.98, 8.019, -8.478], [-2.0, 7.959, -8.44], [-5.983, 4.096, -8.39], [-0.007, 4.018, -7.213], [-4.033, 8.022, -7.068], [-3.955, 4.012, -7.056], [0.011, 7.988, -7.046], [3.986, 8.073, -7.06], [-4.004, 1.996, -5.656], [-4.002, 6.02, -5.65], [-4.016, 10.043, -5.669], [-0.0, 2.062, -5.681], [-0.006, 5.97, -5.678], [2.005, 6.015, -4.253], [-2.005, 2.005, -4.253], [-2.005, 6.015, -4.253], [-2.005, 10.024, -4.253], [-6.015, 6.015, -4.253], [2.005, 8.019, -2.835], [-2.005, 4.01, -2.835], [-2.005, 8.019, -2.835], [-6.015, 4.01, -2.835], [2.005, 4.01, -2.835], [-4.01, 8.019, -1.418], [4.01, 8.019, -1.418], [0.0, 4.01, -1.418], [0.0, 8.019, -1.418], [-4.01, 4.01, -1.418], [-4.01, 10.024, 0.0], [0.0, 2.005, 0.0], [0.0, 6.015, 0.0], [-4.01, 2.005, 0.0], [-4.01, 6.015, 0.0], [-2.005, 6.015, 1.418], [-2.005, 10.024, 1.418], [-6.015, 6.015, 1.418], [2.005, 6.015, 1.418], [-2.005, 2.005, 1.418], [-2.005, 8.019, 2.835], [-6.015, 4.01, 2.835], [2.005, 4.01, 2.835], [2.005, 8.019, 2.835], [-2.005, 4.01, 2.835], [0.0, 4.01, 4.253], [0.0, 8.019, 4.253], [-4.01, 4.01, 4.253], [-4.01, 8.019, 4.253], [0.0, 0.0, 4.253], [-0.033, 6.022, 5.663], [-3.984, 2.006, 5.694], [-4.02, 6.008, 5.666], [-3.984, 10.035, 5.661], [-0.003, 2.005, 5.69], [1.997, 6.024, 7.019], [-6.014, 5.976, 7.1], [-2.039, 6.074, 7.104], [-1.978, 10.018, 7.108], [-1.984, 2.021, 7.151], [-5.844, 8.035, 8.401], [1.976, 7.964, 8.527], [-1.974, 4.099, 8.531], [-6.068, 3.967, 8.558], [-2.053, 8.058, 8.592], [0.187, 4.171, 9.735], [-0.029, 8.114, 9.96], [-4.026, 4.137, 9.914], [-4.085, 11.669, 10.026], [-4.025, 8.309, 10.128], [-0.113, 2.029, 10.855], [-4.255, 6.14, 11.346], [-3.864, 2.135, 11.436], [1.067, 5.787, 11.458], [-4.416, 10.045, 11.927], [-0.388, 7.559, 12.418], [-1.791, 2.756, 12.596], [-6.35, 5.649, 12.549], [-1.934, 9.71, 13.028], [-2.287, 5.854, 13.09], [-0.527, 0.383, 13.308], [0.458, 3.901, 13.301], [-4.702, 8.635, 14.59], [0.729, 7.154, 14.882], [-5.327, 5.093, 14.85], [-2.8, 2.607, 14.989], [0.79, 4.676, 15.792], [-5.339, 2.593, 15.661], [-3.27, 6.593, 15.591], [-1.282, 0.647, 15.86], [-3.843, 10.57, 16.513], [-1.76, 4.645, 16.618], [-1.285, 8.114, 16.577], [0.78, 2.147, 16.63], [1.207, 5.654, 18.23], [-4.825, 3.623, 18.145], [-4.247, 7.17, 18.068], [-2.235, 1.159, 18.264], [-6.261, 5.683, 19.056], [-0.284, 7.686, 19.026], [-4.283, 9.663, 19.02], [-2.288, 3.666, 19.066], [-1.785, 9.682, 19.928], [0.251, 3.675, 20.029], [-0.237, 0.145, 19.962], [-2.302, 6.176, 19.86], [-4.69, 8.699, 21.522], [-2.836, 2.728, 21.526], [0.73, 7.22, 21.457], [-5.289, 5.211, 21.502], [0.8, 4.744, 22.449], [-5.395, 2.697, 22.358], [-3.178, 6.665, 22.305], [-1.29, 0.726, 22.313]]}}], "notes_on_the_results": {"notes": ["the search could add or remove atoms at the chemical potentials given, as if from a reservoir, and the interface energy includes what that gained; had the two crystals been their only source, with pure elements left over, the same cells would give 1.19 J/m², or less if those elements reacted in turn", "the calculated gap is 0.2 to 0.4 eV narrower than the measured one"]}, "run_times": ["structure search with the learned potential PET-MAD (131 atoms): 509 s on 16 vCPUs (AMD EPYC).", "r²SCAN relaxation in our DFT code (131 atoms): 233 s on 16 vCPUs (Intel Xeon).", "r²SCAN single point in our DFT code (131 atoms): 516 s on 60 vCPUs (AMD EPYC)."]}